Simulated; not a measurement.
{"formula": "Sr5Ti2N6", "space_group": "C2/c", "property": "electric field gradients and quadrupole couplings", "method": {"name": "r²SCAN", "program": "dft", "known_error": "In our tests on 74 crystals, 83 quadrupole couplings of various elements lay typically 10% from the measured ones, and within 25% four times in five, though small ones can be far off."}, "notes": ["The gradients are for atoms at rest. Vzz is the tensor's principal value of largest size. A coupling is the size of eQVzz/h, for the isotope's tabulated quadrupole moment Q (Stone, IAEA, INDC(NDS)-0833, 2021). A site's number counts its element's sites in the structure's order.", "The remaining notes are on the crystal's structure and ground state.", "The gap in r²SCAN is typically 20 to 30% too narrow, by our tests."], "caution": "Some of these results are doubtful; see the notes after them.", "structure": {"cell": {"a": 10.581, "b": 6.826, "c": 13.593, "beta": 101.83}, "sites": [["Sr", "4e", 0, 0.1426, 0.25], ["Sr", "8f", 0.0402, 0.2371, 0.0012], ["Sr", "8f", 0.1559, 0.3812, 0.7213], ["Ti", "8f", 0.224, 0.3905, 0.4285], ["N", "8f", 0.0555, 0.4847, 0.3761], ["N", "8f", 0.1479, 0.0261, 0.6444], ["N", "8f", 0.2121, 0.1044, 0.4266]], "relaxed_in": "r²SCAN", "starting_structure": "a calculated one from the Materials Project"}, "values": {"sites": {"Sr1": {"Vzz_1e21_V_per_m2": -5.33, "asymmetry": 0.11, "isotope": "87Sr", "quadrupole_coupling_size_MHz": 39.3, "highest_NQR_line_MHz": 6.55}, "Sr2": {"Vzz_1e21_V_per_m2": -7.71, "asymmetry": 0.93, "isotope": "87Sr", "quadrupole_coupling_size_MHz": 56.9, "highest_NQR_line_MHz": 8.78}, "Sr3": {"Vzz_1e21_V_per_m2": 11.3, "asymmetry": 0.48, "isotope": "87Sr", "quadrupole_coupling_size_MHz": 83.4, "highest_NQR_line_MHz": 13.6}, "Ti": {"Vzz_1e21_V_per_m2": 6.55, "asymmetry": 0.32, "isotope": "49Ti", "quadrupole_coupling_size_MHz": 39.1, "highest_NQR_line_MHz": 8.3}, "N1": {"Vzz_1e21_V_per_m2": -2.89, "asymmetry": 0.62, "Vzz_axis": "towards a neighbouring Ti", "isotope": "14N", "quadrupole_coupling_size_MHz": 1.43, "highest_NQR_line_MHz": 1.29}, "N2": {"Vzz_1e21_V_per_m2": -2.59, "asymmetry": 0.4, "Vzz_axis": "towards a neighbouring Ti", "isotope": "14N", "quadrupole_coupling_size_MHz": 1.28, "highest_NQR_line_MHz": 1.09}, "N3": {"Vzz_1e21_V_per_m2": -1.57, "asymmetry": 0.75, "Vzz_axis": "towards a neighbouring Ti", "isotope": "14N", "quadrupole_coupling_size_MHz": 0.774, "highest_NQR_line_MHz": 0.725}}}, "ground_state": {"method": "r²SCAN", "program": "dft", "energy_above_hull_meV_per_atom": 35, "magnetic_order": "none"}, "notes_on_the_results": {"notes": ["By Löwdin's projections, N1's p orbital along the axis of Vzz holds 1.43 electrons, and the two across it 1.40 each on average; N2's p orbital along the axis of Vzz holds 1.44 electrons, and the two across it 1.40 each on average; N3's p orbital along the axis of Vzz holds 1.42 electrons, and the two across it 1.39 each on average. These counts move charge from anions to cations, so they compare only between sites with like neighbours, and to about 0.03 electron. In our tests an imbalance of under 0.2 electron followed the gradient poorly.", "Where the asymmetry is near 1, Vzz's sign and axis say little.", "The remaining notes are on the crystal's structure and ground state.", "The crystal lies 35 meV per atom above another structure of this formula, one built by analogy with a form of Ba₅Ti₂N₆, in space group P-1."]}, "run_times": {"this_property": ["r²SCAN single point with electric field gradients (26 atoms, 96 k-points): 15 s on 16 vCPUs (AMD EPYC).", "r²SCAN single point (26 atoms, 96 k-points): 20 s on 16 vCPUs (AMD EPYC).", "Together these used 9.3 vCPU-minutes."]}}